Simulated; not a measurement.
{"formula": "Rb2NaNpBr6", "space_group": "P2_1/c", "property": "orbital make-up of the electronic states", "method": {"name": "r²SCAN+U (U = 1 eV on Np), with Löwdin's projections of the states", "program": "dft", "known_error": "We haven't tested it with a U on an f shell, and without a U another choice of orbitals often changes a share by 10 to 60% of itself, and typically moves a centre by 0.1 eV, or by 0.3 for an early metal's d and 0.7 for a metal's p."}, "notes": ["The DFT code projects the states on free atoms' orbitals, made orthogonal by Löwdin's method, and our own script averages over energy, so counts and shares are approximate.", "A shell's centre is the mean energy of the middle 80% of its filled states, over all its element's atoms, and its marks are the means around their 10% and 90% points. Its count includes its share of the bonds, so a formally empty shell has one too.", "Energies are from the valence-band top, and states are counted down to −12 eV, or −17 for Rb 4p, Np 6d and Br 4p. A shell may have gaps between its marks, so its centre is a mean and needn't be a level. Weight in a distant band can pull a mark far out, and the centre too.", "The U lowers the filled states of the shell that it acts on and raises the empty ones, so these figures depend on its size.", "In reality the 5f states of Np are much changed by spin–orbit coupling and by correlation, which are left out, so their figures are only a rough guide.", "The shares of the highest filled and the lowest empty state are means over any states that are degenerate with them. Those within 0.3 eV can differ, since a flatter band nearby can outweigh that state.", "The rest of the states lies in shells that aren't named, such as most elements' outer s, or in no orbital, as between the atoms. Most metals' empty p shells aren't projected on, so their neighbours' counts and shares take in part of that weight.", "The d shell of Np is wide enough to take in part of the neighbours' states, so its weight in the filled states can be too high.", "These states are calculated without spin–orbit coupling, which would split Br 4p and Rb 4p.", "The remaining notes are on the crystal's structure and ground state.", "The ground state's moments on neptunium are the spins alone, without the orbital moments that spin–orbit coupling brings. The real moments on neptunium, and their order, may be quite different, or they may vanish.", "With spin–orbit coupling a gap in r²SCAN+U is usually too narrow, so it needn't be nearer the real one than the gap without.", "r²SCAN+U can choose the wrong magnetic order, or give one to a crystal that really has none."], "caution": "The crystal's structure or ground state is in some doubt; see the notes after the results.", "structure": {"cell": {"a": 7.783, "b": 8.259, "c": 13.646, "beta": 124.29}, "sites": [["Rb", "4e", 0.2264, 0.0722, 0.7505], ["Na", "2a", 0, 0, 0], ["Np", "2d", 0.5, 0, 0.5], ["Br", "4e", 0.1509, 0.1962, 0.4526], ["Br", "4e", 0.2659, 0.7033, 0.4568], ["Br", "4e", 0.3406, 0.0225, 0.2508]], "relaxed_in": "r²SCAN+U (U = 1 eV on Np)", "starting_structure": "a calculated one from the Alexandria database"}, "values": {"filled_shells": {"Rb 4p": {"electrons_per_atom": 6.0, "centre_eV": -10.41, "lower_mark_eV": -10.4, "upper_mark_eV": -10.4}, "Np 6d": {"electrons_per_atom": 1.7, "centre_eV": null, "lower_mark_eV": null, "upper_mark_eV": -2.4}, "Np 5f": {"electrons_per_atom": 4.2, "centre_eV": -0.32, "lower_mark_eV": -1.9, "upper_mark_eV": 0.0}, "Br 4p": {"electrons_per_atom": 5.5, "centre_eV": -2.35, "lower_mark_eV": -3.2, "upper_mark_eV": -1.7}}, "shares_within_0.3_eV_of_the_valence_band_top_percent": {"Np 5f": 88, "Br 4p": 11, "the rest": 1}, "shares_within_0.3_eV_of_the_conduction_band_bottom_percent": {"Np 5f": 96, "Br 4p": 3, "the rest": 2}, "shares_of_the_highest_filled_state_percent": {"Np 5f": 83, "Br 4p": 17, "the rest": 1}, "shares_of_the_lowest_empty_state_percent": {"Np 5f": 98, "Br 4p": 1, "the rest": 1}, "other_spins_edge_below_the_valence_band_top_eV": 1.61, "other_spins_edge_above_the_conduction_band_bottom_eV": 0.8, "top_and_bottom_have_opposite_spins": false}, "ground_state": {"method": "r²SCAN+U", "program": "dft", "energy_above_hull_meV_per_atom": 16, "magnetic_order": "ferromagnetic", "kind_of_order_is_decided_in_this_method": false}, "notes_on_the_results": {"notes": ["Part of Np 6d lies far down, among the s bands, which pull its lower mark down to −14.6 eV, and can pull its centre too, which comes out at −4.46 eV, so neither is given as a value.", "The highest energy at which Rb 4p holds most of the states is −10.35 eV, and the next band begins 6.40 eV above that.", "The remaining notes are on the crystal's structure and ground state.", "The magnetic order is undecided, since the lowest states are too close to rank with confidence. The spins lie 7.8 Å or more apart and hardly couple, so they would be paramagnetic at all but the lowest temperatures.", "The electrons with a U may settle in several states, and this is the lowest that a search found in this cell."]}, "run_times": {"this_property": ["r²SCAN+U single point with density of states (20 atoms, 36 k-points, 245-point k-mesh for the density of states, spin-polarised): 4.7 min on 16 vCPUs (Intel Xeon)."]}}